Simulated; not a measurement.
{"formula": "Sc2BrCl2", "space_group": "C2/m", "property": "relaxed structure and formation energy", "method": {"name": "r²SCAN+rVV10", "program": "dft", "known_error": "On crystals of molecules or chains in our tests, it missed measured formation enthalpies by 0.07 eV per atom and volumes by 3% on average. Its competing phases and elements may have used any of our builds. Put on one zero, their energies agreed within 0.13 meV per atom in nine of ten, but about one magnetic run in fifty ended in another state."}, "notes": ["A learned potential took the relaxation's first steps, and DFT finished it. No distortion of lower symmetry was looked for, except any that an order of spins or orbitals brings, so the crystal may be unstable against one.", "The hull is built from a list of measured and predicted phases of these elements, in the same method. Most of those were relaxed by a learned potential and then loosely by DFT, which in a few left the potential's cell as it was.", "In our tests the cohesive energies of 22 transition metals missed by 0.4 eV per atom on average, and a compound carries its elements' errors in proportion.", "A label such as Sc1 counts that element's sites, in the structure's order.", "The formation energy is relative to hcp Sc (ferromagnetic in r²SCAN+rVV10, unlike the real metal; the moments lower that metal by about 40 meV per Sc atom), solid Br₂ and Cl₂ molecules."], "caution": "Some of these results are doubtful; see the notes after them.", "values": {"formation_energy_eV_per_atom": -1.922, "energy_above_hull_meV_per_atom": 14, "cohesive_energy_eV_per_atom": 4.43, "band_gap_eV": 0.68, "gap_is_direct": false, "least_direct_gap_eV": 0.89, "density_g_per_cm3": 3.18, "volume_Å3_per_atom": 25.14, "magnetic_order": "none", "dimensions_of_bonding": 1, "is_polar": false, "nearest_neighbours_Å": {"Sc–Cl": 2.5, "Sc–Br": 2.65}, "neighbours": {"Sc1": "3 Cl (2 at 2.50 and 1 at 2.51 Å), 1 Br at 2.65 Å and 6 Sc (2 at 3.29, 2 at 3.31 and 2 at 3.56 Å)", "Sc2": "2 Cl at 2.63 Å, 2 Br at 2.75 Å and 7 Sc at 2.98 to 3.56 Å", "Br": "3 Sc (1 at 2.65 and 2 at 2.75 Å)", "Cl1": "3 Sc (1 at 2.51 and 2 at 2.63 Å)", "Cl2": "2 Sc at 2.50 Å (91° apart)"}, "lowest_mixture_of_other_formulas": [{"formula": "Sc2Cl3", "space_group": "C2/m", "share_of_atoms": 0.5, "formation_energy_eV_per_atom": -2.083, "structure_is_by_analogy": true}, {"formula": "Sc2Br2Cl", "space_group": "C2/m", "share_of_atoms": 0.5, "formation_energy_eV_per_atom": -1.779, "structure_is_from": "OQMD"}], "energy_above_that_mixture_meV_per_atom": 8}, "structure": {"cell": {"a": 15.874, "b": 3.559, "c": 9.425, "beta": 109.2}, "sites": [["Sc", "4i", 0.0853, 0, 0.2562], ["Sc", "4i", 0.4164, 0, 0.039], ["Br", "4i", 0.0801, 0, 0.7367], ["Cl", "4i", 0.198, 0, 0.1211], ["Cl", "4i", 0.3537, 0, 0.5512]], "relaxed_in": "r²SCAN+rVV10", "before_relaxation": {"source": "a calculated one from the Open Quantum Materials Database", "space_group": "C2/m", "cell": {"a": 16.95, "b": 3.571, "c": 9.792, "beta": 111.35}, "sites": [["Sc", "4i", 0.08, 0, 0.2553], ["Sc", "4i", 0.4201, 0, 0.0297], ["Br", "4i", 0.0799, 0, 0.7545], ["Cl", "4i", 0.1885, 0, 0.1335], ["Cl", "4i", 0.3615, 0, 0.5531]]}}, "notes_on_the_results": {"notes": ["With a gap as narrow as this crystal's, r²SCAN+rVV10 can put the wrong valley lowest, as it does in Ge.", "Through its 1 Br and 3 Cl, Sc1 shares corners with 6 Sc (Sc–Cl/Br–Sc 76 to 91°). Through its 2 Br and 2 Cl, Sc2 shares edges with 2 Sc, and corners with 4 Sc (Sc–Cl/Br–Sc 76 to 80°).", "The strongest bonds, judged by their lengths, form chains, and the shortest contact between those is Cl–Cl at 3.58 Å.", "The crystal lies 14 meV per atom above another structure of this formula, one from OQMD in space group C2/m too but with its atoms arranged differently. That structure has a formation energy of −1.936 eV per atom and 25.2 Å³ per atom, and is listed with 10 atoms in its primitive cell. On its own mesh of k-points, that structure's gap is 0.8 eV in r²SCAN+rVV10 (a full calculation, which looks between those k-points, may find it up to 1 eV narrower, or closed).", "No moments survive from a start with parallel spins.", "The band gap is indirect, from Γ to a point near k = (0.04, 0.45, −0.49). The least direct gap lies at Γ. Here k is in the reciprocal axes of the conventional cell.", "At its size, the gap in r²SCAN+rVV10 is typically 20 to 40% too narrow, by our tests, and can be under half the real one."]}, "run_times": {"relaxation_and_ground_state": ["The learned potential PET-MAD, first guess at the structure, which DFT may not use (10 atoms): 15 s on 4 vCPUs (AMD EPYC).", "r²SCAN+rVV10 single point (10 atoms, 40 k-points, spin-polarised): 23 s on 4 vCPUs (Intel Xeon).", "r²SCAN+rVV10 single point (10 atoms, 192 k-points): 10 s on 16 vCPUs (Intel Xeon).", "r²SCAN+rVV10 relaxation, 3 runs (10 atoms): from 9 s (81 k-points, 10 steps) to 15 s (180 k-points, 2 steps) on 16 vCPUs (Intel Xeon), summing to 33 s.", "r²SCAN+rVV10 single point with band energies, 2 runs (10 atoms, 108 k-points): 7 s (bands at 34 k-points) and 14 s (bands at 139 k-points) on 16 vCPUs (Intel Xeon).", "r²SCAN+rVV10 single point with band energies (10 atoms, 108 k-points, bands at 15 k-points): 19 s on 4 vCPUs (Intel Xeon).", "Together these used 21 vCPU-minutes."]}}